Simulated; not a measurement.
{"formula": "C13H8Br2INO", "space_group": "P-1", "property": "spin–orbit splittings at the band edges", "method": {"name": "r²SCAN with spin–orbit coupling", "program": "dft", "known_error": "In our tests on 11 semiconductors with no atom heavier than tellurium, r²SCAN's split-off energies were typically 5% under the measured ones (in Carrier and Wei, arXiv:cond-mat/0403409), while its gaps are usually too narrow, and its spin splittings have had only one test against measurement (Sakano et al., arXiv:1205.3005)."}, "notes": ["The bands, and so the gap, were made self-consistent with spin–orbit coupling, with no atom moved.", "The crystal has an inversion, which with time reversal keeps every level twofold, so no band's spins are split.", "Coordinates of k are in the reciprocal axes of the conventional cell.", "The remaining notes are on the crystal's structure and ground state.", "In a crystal of molecules, the gap in r²SCAN+rVV10 was typically 35 to 45% narrower than by G₀W₀ in our tests."], "structure": {"cell": {"a": 7.775, "b": 8.466, "c": 11.08, "alpha": 86.81, "beta": 74.64, "gamma": 66.83}, "sites": [["C", "2i", 0.0154, 0.1113, 0.162], ["C", "2i", 0.034, 0.6592, 0.6502], ["C", "2i", 0.0716, 0.165, 0.3573], ["C", "2i", 0.0875, 0.7129, 0.844], ["C", "2i", 0.0945, 0.0508, 0.2618], ["C", "2i", 0.1128, 0.5969, 0.7504], ["C", "2i", 0.2652, 0.9595, 0.4703], ["C", "2i", 0.3157, 0.0391, 0.6664], ["C", "2i", 0.348, 0.9124, 0.5752], ["C", "2i", 0.4081, 0.9872, 0.7631], ["C", "2i", 0.4651, 0.7401, 0.5851], ["C", "2i", 0.4539, 0.3057, 0.3152], ["C", "2i", 0.4795, 0.1839, 0.2255], ["H", "2i", 0.0352, 0.0205, 0.0894], ["H", "2i", 0.0522, 0.5705, 0.5764], ["H", "2i", 0.1737, 0.9134, 0.2636], ["H", "2i", 0.1904, 0.4599, 0.755], ["H", "2i", 0.1558, 0.2073, 0.5812], ["H", "2i", 0.3081, 0.8562, 0.3998], ["H", "2i", 0.4112, 0.2208, 0.1492], ["H", "2i", 0.4892, 0.6451, 0.514], ["O", "2i", 0.2042, 0.2029, 0.6591], ["N", "2i", 0.1491, 0.1158, 0.4605], ["I", "2i", 0.2034, 0.6254, 0.9976], ["Br", "2i", 0.3027, 0.5411, 0.2999], ["Br", "2i", 0.3798, 0.1595, 0.8769]], "relaxed_in": "r²SCAN+rVV10", "starting_structure": "a measured one from the Crystallography Open Database"}, "values": {"r²SCAN_gap_without_the_coupling_eV": 2.16, "r²SCAN_gap_with_the_coupling_eV": 2.14, "valence_top_at": "near k = (0.29, −0.33, 0.58)", "conduction_bottom_at": "zone-boundary point k = (0, 0, 0.5)", "valence_spin_splitting_meV": 0, "valence_spin_splitting_coefficient_α_eV_Å": 0, "conduction_spin_splitting_meV": 0, "conduction_spin_splitting_coefficient_α_eV_Å": 0}, "ground_state": {"method": "r²SCAN+rVV10", "program": "dft", "energy_above_hull_meV_per_atom": 302, "magnetic_order": "none"}, "notes_on_the_results": {"notes": ["Without the coupling, neither edge is a threefold level that lies clear of the other bands, so no split-off energy is given.", "The remaining notes are on the crystal's structure and ground state.", "Its volume ends 7% smaller than in the measured structure from which it began. The calculation leaves out thermal and zero-point expansion."]}, "run_times": {"this_property": ["r²SCAN single point, 2 runs (52 atoms): 5 s (18 k-points) and 29 s (75 k-points) on 16 vCPUs.", "r²SCAN single point with band energies, 2 runs (52 atoms, 18 k-points): 11 s (bands at 40 k-points) and 20 s (bands at 96 k-points) on 16 vCPUs (AMD EPYC).", "r²SCAN+SOC single point with band energies (52 atoms, 18 k-points, with a search for the band edges over many further k-points): 95 s on 16 vCPUs (Intel Xeon).", "Together these used 43 vCPU-minutes."]}}